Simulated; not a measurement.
{"formula": "K2SrCdF6", "space_group": "P2_1/c", "property": "band gap", "method": {"name": "HSE06, without phonons or spin–orbit coupling, but for the values that name the coupling", "program": "dft"}, "notes": ["Coordinates of k are in the reciprocal axes of the conventional cell."], "structure": {"cell": {"a": 6.199, "b": 6.395, "c": 10.738, "beta": 124.7}, "sites": [["K", "4e", 0.2673, 0.0525, 0.7503], ["Sr", "2a", 0, 0, 0], ["Cd", "2d", 0.5, 0, 0.5], ["F", "4e", 0.1569, 0.0419, 0.2601], ["F", "4e", 0.2678, 0.6988, 0.054], ["F", "4e", 0.3623, 0.215, 0.057]], "relaxed_in": "r²SCAN", "starting_structure": "a calculated one from the Alexandria database"}, "values": {"band_gap_eV": 7.02, "gap_type": "indirect", "valence_top_at": "zone-boundary point k = (0.5, 0, 0)", "conduction_bottom_at": "Γ", "least_direct_gap_eV": 7.29, "least_direct_gap_at": "Γ", "band_gap_with_spin_orbit_eV": 7.0}, "ground_state": {"method": "r²SCAN", "program": "dft", "energy_above_hull_meV_per_atom": 34, "band_gap_eV": 5.68, "magnetic_order": "none"}, "notes_on_the_results": {"notes": ["The gap with spin–orbit coupling is HSE06's, less the 0.02 eV that the coupling takes from the gap in r²SCAN on this structure."], "on_the_method": {"known_error": "In our tests on 19 halides to which it gave over 6 eV, HSE06 was 2 eV narrower than the measured gap on average."}}, "run_times": {"this_property": ["HSE06 single point with band energies (20 atoms, 18 k-points, bands at 7 k-points): 34 s on 16 vCPUs (Intel Xeon).", "r²SCAN+SOC single point with band energies (20 atoms, 36 k-points, with a search for the band edges over many further k-points): 39 s on 16 vCPUs (Intel Xeon).", "Together these used 19 vCPU-minutes.", "Of these, the runs added for a study of the band edges with spin–orbit coupling (methods run: r²SCAN+SOC) used 10 vCPU-minutes.", "A calculation may also rest on runs that weren't added for it."]}}